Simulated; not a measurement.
{"formula": "MgTiZn2", "space_group": "P4/mmm", "property": "magnetic moments under pressure", "method": {"name": "r²SCAN, from cells of slightly less and more volume with the shape and atoms relaxed, at 0 K", "program": "dft", "known_error": "In our tests of r²SCAN on three strongly magnetic metals, the net moment's fall with pressure was within 12% of the measured one in two of them, but three times too small in YFe₂, and in 29 crystals whose d ln m/d ln V was 1 or more, another meta-GGA found no magnetic order in half, and typically differed by a factor of two in the rest."}, "caution": "The crystal's structure or ground state is in some doubt; see the notes after the results.", "values": {"log_moment_slope_with_log_volume": 8.28, "hydrostatic_bulk_modulus_GPa": 87.9}, "structure": {"cell": {"a": 4.375, "c": 3.336}, "sites": [["Mg", "1a", 0, 0, 0], ["Ti", "1c", 0.5, 0.5, 0], ["Zn", "2e", 0, 0.5, 0.5]], "relaxed_in": "r²SCAN", "starting_structure": "a calculated one from the Alexandria database"}, "ground_state": {"method": "r²SCAN", "program": "dft", "energy_above_hull_meV_per_atom": 59, "magnetic_order": "antiferromagnetic", "kind_of_order_is_decided_in_this_method": false}, "notes_on_the_results": {"notes": ["With 2% less and more volume (steps of 0.02 in ln V), and the shape and atoms relaxed, in the same magnetic order, the pressure changes by +1.84 and −1.68 GPa, which is a bulk modulus of 87.9 GPa. Each 1% of volume changes a by 0.37% and c by 0.26%.", "The integral of the spin density's size, which is 0.15 μB per atom, changes by −16.94% when squeezed and by +16.18% when stretched, so d ln m/d ln V is 8.28.", "The remaining notes are on the crystal's structure and ground state.", "The magnetic order is undecided, since the lowest states are too close to rank with confidence. Only some starts reach its moments, and DFT often gives such a metal moments that the real one lacks, so this one's may not be real."]}, "run_times": {"this_property": ["r²SCAN relaxation in a fixed cell, 8 runs (8 atoms, 640 k-points, spin-polarised, 1 step): 10 to 18 s each on 16 vCPUs (AMD EPYC), summing to 1.7 min."]}}